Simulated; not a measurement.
{"formula": "RbZnBe3F9", "space_group": "P-6c2", "property": "Bader charges", "method": {"name": "r²SCAN, with Bader's analysis of the density", "program": "our DFT code", "known_error": "In our tests on over 100 crystals, our DFT code's and VASP's mean charges of an element differed by 0.01 e in the median, and by about 0.3 e at most, in perchlorates, where our DFT code's match a calculation with all the electrons."}, "notes": ["A Bader charge is not an oxidation state: in a salt it's usually smaller, and in an alloy it also counts how the atoms share the space.", "Our own script averages the atoms' charges, and gives any maximum of the density on a bond between two like atoms of a non-metal or metalloid to those atoms.", "The remaining notes are on the crystal's structure and ground state.", "The gap of a halide in r²SCAN is typically 25 to 35% too narrow, by our tests."], "values": {"mean_charges_e": {"Rb": 0.94, "Zn": 1.56, "Be": 1.79, "F": -0.87}, "mean_basin_volumes_Å3": {"Rb": 26.5, "Zn": 8.4, "Be": 1.3, "F": 15.5}}, "structure": {"cell": {"a": 6.675, "c": 9.674}, "sites": [["Rb", "2a", 0, 0, 0], ["Zn", "2c", "1/3", "2/3", 0], ["Be", "6k", 0.4561, 0.0559, 0.25], ["F", "6k", 0.4249, 0.2766, 0.25], ["F", "12l", 0.0817, 0.4213, 0.1192]], "relaxed_in": "r²SCAN", "starting_structure": "a calculated one from the Materials Project"}, "ground_state": {"method": "r²SCAN", "program": "our DFT code", "energy_above_hull_meV_per_atom": 0, "magnetic_order": "none"}, "notes_on_the_results": {"notes": ["The basins leave out 5% of the cell, where the density is under 0.001 electrons per bohr³."]}, "run_times": {"this_property": ["Our DFT code, r²SCAN single point with Bader charges (28 atoms, 144 k-points): 39 s on 4 vCPUs (AMD EPYC)."]}}